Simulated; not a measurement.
{"formula": "Ga0.489Al0.511Sb", "space_group": "F-43m", "property": "random alloy", "of": {"alloy": "Ga1-xAlxSb", "x": 0.511}, "method": {"name": "r²SCAN+rVV10 on a special quasirandom cell of 90 atoms, at 0 K and without the entropy of mixing; the gap is HSE06's without spin–orbit coupling, self-consistent on one k-point, plus what a dense mesh adds in the end members, and with degenerate band edges averaged", "program": "The DFT code, and icet 4.0 for the arrangement", "known_error": "In our tests on 14 alloys of tetrahedral semiconductors, the gap (with spin–orbit coupling, where that was calculated) was on average 0.2 eV narrower than the measured one (mostly at low temperature); outside the nitrides the bowing was on average 0.1 eV off, and usually too small; and six alloys' interaction parameters lay on average 0.03 eV from those fitted to phase diagrams, usually above."}, "notes": ["A point with no name holds a band edge of an end member, and in the alloy may lie on a valley's slope.", "The gap with spin–orbit coupling is HSE06's, less the 0.21 eV that the coupling takes from the end members' gaps in r²SCAN+rVV10, in proportion.", "The distances are means over each shared site's 4 nearest atoms.", "The formation energy is relative to α-Ga, fcc Al and rhombohedral Sb.", "Our list of phases has no other structure of this formula, so none was compared.", "Coordinates of k are in the reciprocal axes of the conventional cell."], "values": {"band_gap_eV": 1.42, "band_gap_with_spin_orbit_eV": 1.21, "gap_type": "indirect", "valence_top_at": "Γ", "conduction_bottom_at": "L", "least_direct_gap_eV": 1.49, "gaps_to_the_conduction_edge_at_other_points_eV": {"near k = (0.39, 0.39, 0.39)": 1.52, "near k = (0.89, 0, 0)": 1.54}, "bowing_at_this_x_eV": 0.35, "end_members_gaps_in_this_structure_eV": {"GaSb": 0.87, "AlSb": 1.76}, "mixing_energy_meV_per_atom": 3.6, "interaction_parameter_eV_per_shared_site": 0.029, "formation_energy_eV_per_atom": -0.219, "density_g_per_cm3": 4.88, "volume_Å3_per_atom": 28.83, "volume_above_vegards_law_percent": 0.0, "mean_nearest_neighbour_distances_Å": {"Ga–Sb": 2.65, "Al–Sb": 2.66}}, "structure": {"cell": {"a": 6.133}, "sites": [[{"Ga": 0.489, "Al": 0.511}, "4a", 0, 0, 0], ["Sb", "4c", 0.25, 0.25, 0.25]], "relaxed_in": "r²SCAN+rVV10", "starting_structure": "one between the relaxed GaSb and AlSb, both begun in the structure of GaSb, which is a calculated one from the Materials Project"}, "ground_state": {"method": "r²SCAN+rVV10", "program": "dft", "energy_above_hull_meV_per_atom": 4}, "notes_on_the_results": {"notes": ["The bowing is of the gap from Γ to L, which is 1.04 eV in GaSb and 1.97 in AlSb.", "The structure is the supercell's average, in GaSb's symmetry, and the atoms lie up to 0.03 Å from its sites. A learned potential took the relaxation's first steps, and DFT finished it."]}, "run_times": {"this_property": ["r²SCAN+rVV10 single point, 7 runs (2 atoms): from 2 s (6×6×6 k-mesh) to 8 s (9×9×9 k-mesh) on 4 vCPUs, summing to 36 s.", "r²SCAN+rVV10 relaxation, 2 runs (2 atoms, 4 steps): 5 s (6×6×6 k-mesh) and 8 s (7×7×7 k-mesh) on 4 vCPUs.", "r²SCAN+rVV10 relaxation (90 atoms, 2×2×2 k-mesh, 4 steps): 8.8 min on 16 vCPUs (AMD EPYC).", "r²SCAN+rVV10 single point with band energies, 6 runs (2 atoms): from 2 s (6×6×6 k-mesh, bands at 46 k-points) to 14 s (7×7×7 k-mesh, bands at 83 k-points) on 4 vCPUs, summing to 31 s.", "r²SCAN+rVV10 single point with band energies (90 atoms, 1 k-point, bands at 16 k-points): 9.7 min on 16 vCPUs (AMD EPYC).", "r²SCAN+rVV10+SOC single point with band energies, 4 runs (2 atoms): from 7 s (6×6×6 k-mesh, bands at 8 k-points) to 12 s (6×6×6 k-mesh, with a search for the band edges) on 4 vCPUs, summing to 36 s.", "The learned potential PET-MAD, first guess at the structure, which DFT may not use (2 atoms): 13 s on 4 vCPUs (AMD EPYC).", "The learned potential PET-MAD, relaxations of the shaken end members, with the choice of their supercell (90 atoms): 48 s on 4 vCPUs (AMD EPYC).", "HSE06 single point with band energies, 4 runs (2 atoms, bands at 5 k-points): from 13 s (45 k-points) to 19 s (6×6×6 k-mesh) on 16 vCPUs (AMD EPYC), summing to 63 s.", "icet and the learned potential PET-MAD, search for a special quasirandom structure, and its relaxation to start DFT from (90 atoms): 34 s on 4 vCPUs (AMD EPYC).", "HSE06 single point with unfolded bands (90 atoms, 1 k-point, bands at 5 k-points): 31 min on 32 vCPUs (AMD EPYC).", "Together these used 22 vCPU-hours.", "Of these, the runs added for a random alloy's supercell used 22 vCPU-hours.", "Its runs, timed or not, include those on its pure end members."]}}